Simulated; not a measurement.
{"material": "amorphous SiO₂/largely crystalline HfO₂ with an oxide layer of 75% Gd and 25% Zr", "family": "dipole layers between amorphous silica and largely crystalline hafnia", "design": {"dopant": "Zr", "codopant": "Gd", "share": 75}, "added_cations_1e14_per_cm2": {"Gd": 5.44, "Zr": 1.81}, "method": "Learned potentials made this structure. NEP89 quenched the two films, and PET-MAD relaxed them, and then, with every mass set to 25 u, melted the middle of the stack at 5000 K, held it at 3200 K for 4.5 ps, cooled it to 1400 K in 9 ps and then to 100 K, and relaxed it. r²SCAN in VASP at 420 eV (PAW, Γ point, dipole correction) then relaxed it for up to 12 steps, towards 0.12 eV/Å. Atoms tagged 0 stayed where the potentials put them, and those tagged 2 moved as one body. A threshold shift is the vacuum step of a blank, which is the same stack with a layer of HfO₂, less this stack's. The learned potential is poor for open 4f shells, so it melted Y in place of Gd, and only the DFT relaxation tells the two apart. There Gd is trivalent, with its 4f electrons held in the core, so their levels are left out of the gap. Our DFT code has no PAW file of Eu, Gd or Yb with 4f in the core, so VASP calculated these cells. The undoped ones are our DFT code's.", "check_against_measurements": "This method missed its check: for six elements, differences between mean shifts were 0.32 V off, where 0.25 was allowed and predicting no change gives 0.44. That supports a large change's direction, and not its size. The other quantities are unchecked. Measured with Gd alone, in other stacks: about −0.35 V from a cap of unknown dose, though +0.11 V without the gate's silicon overlayer (Caraveo-Frescas et al., Applied Physics Letters, 2012). No measured shift was compared for Zr.", "limits": "There is no silicon channel, gate metal or fixed charge, and the layer was put at the interface by hand. The potentials have no explicit long-range electrostatics. PET-MAD's energies favour large dipoles more than r²SCAN's do, so it probably exaggerates differences between layers. The slab's free faces can set its gap. The melt's height is fixed by an assumed volume for each oxide, which the added thickness mostly repeats.", "note": "This is one small glass. Its step scatters from glass to glass by 0.6 to 1.2 V, depending on the layer, so only the mean of many is a prediction. A state's shares are of its weight inside VASP's PAW spheres, and another division would give other shares.", "zero_of_the_shifts": "The blank only adds HfO₂ to HfO₂, which should shift nothing, yet its vacuum step lies 0.26 ± 0.05 V from that of the stack with no layer, for an unknown cause. So the zero of these shifts is unsure by about that much, and those from the blank were mostly more negative than the measured ones. This layer's mean shift is negative from the blank and positive from the stack with no layer, so the calculation doesn't show which way it moves a threshold.", "threshold_shift_of_all_cells_V": {"mean": -0.244, "standard_error": 0.07, "cells": 128, "mean_from_the_stack_with_no_layer": 0.021}, "r2SCAN": {"vacuum_step_hafnia_less_silica_eV": -0.584, "slab_gap_eV": 3.973, "highest_filled_state_shares": {"O": 0.94, "Si": 0.0, "Hf": 0.06, "Gd": 0.0, "Zr": 0.0}, "lowest_empty_state_shares": {"O": 0.22, "Si": 0.09, "Hf": 0.09, "Gd": 0.5, "Zr": 0.1}, "threshold_shift_V": -0.423, "largest_force_left_eV_per_angstrom": 0.105, "dopants": {"Gd": {"effective_coordination_number": 4.99, "oxygen_bond_angstrom": 2.294, "share_of_its_oxygens_on_Si": 0.52, "share_of_its_oxygens_on_Hf": 0.52}, "Zr": {"effective_coordination_number": 5.55, "oxygen_bond_angstrom": 2.092, "share_of_its_oxygens_on_Si": 0.2, "share_of_its_oxygens_on_Hf": 0.8}}, "Si_O_Si_bridges": 41, "oxygens_on_one_Si": 14, "O_O_bonds": 0}, "structure_from_the_learned_potentials": {"cell_angstrom": [10.5, 10.5, 29.0], "elements": "O Si O Si O O O O O O Si O Si O O O O Si O Si O O O Si O O Si O O O O Si Si Si O O Si O Si O O O O O O O Si Si Si O Si O Si Si O Si O O O O Si O Si Si O O O O O O Si O O Hf O O Hf Hf Hf Hf O Hf O O Hf O Hf Hf Hf Hf O Hf O O O Hf O O Hf Hf O O O O O O O O O O O Hf Hf O O O O O Hf O Hf Hf O Hf Hf O O O Hf O O O O O O O Hf O O O O O O O Gd O Gd O O O Gd O O Zr Gd O O O O O O Zr Gd Gd O", "tags": "011100111010010010100100011001100000111000110001110100000111101111111011211212222112122221111221122112222122121211212221211211122221121111121211111111111111111111111", "positions_angstrom": [[3.092, 1.121, 7.438], [6.253, 7.262, 10.166], [5.483, 6.052, 9.394], [4.994, 0.078, 12.971], [2.183, 6.984, 5.647], [3.866, 6.94, 7.688], [1.804, 2.215, 9.462], [10.458, 8.178, 9.885], [2.065, 8.051, 15.373], [9.058, 6.115, 8.356], [1.106, 9.251, 10.351], [5.565, 9.463, 7.28], [1.804, 0.98, 8.404], [10.239, 5.677, 10.514], [3.583, 2.873, 5.624], [0.832, 9.074, 6.286], [9.586, 1.936, 9.862], [8.568, 6.41, 6.846], [0.221, 10.348, 11.194], [7.041, 9.083, 7.842], [3.903, 4.361, 7.921], [3.509, 6.628, 12.715], [1.005, 6.893, 7.959], [4.42, 4.039, 6.407], [9.868, 6.897, 5.957], [5.056, 7.902, 11.086], [6.867, 1.589, 11.564], [9.535, 0.22, 5.278], [8.294, 2.97, 7.907], [2.839, 5.498, 9.942], [1.875, 10.039, 9.186], [8.001, 0.454, 5.81], [0.483, 0.132, 6.012], [3.167, 1.306, 5.833], [6.786, 10.088, 5.072], [8.024, 4.979, 6.223], [2.65, 7.922, 16.885], [8.56, 4.997, 12.79], [8.606, 5.388, 11.246], [7.524, 7.674, 7.088], [7.779, 2.079, 5.632], [0.487, 0.898, 7.459], [6.869, 8.578, 9.375], [7.574, 6.655, 10.95], [7.997, 10.326, 7.34], [5.934, 3.531, 6.614], [3.774, 6.914, 6.043], [8.256, 2.789, 9.476], [3.579, 2.746, 14.02], [2.272, 8.458, 11.187], [7.532, 3.424, 6.556], [4.066, 1.379, 13.281], [3.947, 5.738, 8.794], [5.308, 9.598, 5.683], [4.627, 8.132, 5.332], [0.841, 7.464, 6.435], [4.285, 0.281, 5.266], [6.98, 1.944, 9.99], [5.741, 0.411, 11.564], [6.23, 10.076, 13.882], [9.964, 1.285, 11.298], [4.343, 5.45, 5.579], [10.364, 6.714, 9.166], [2.694, 5.486, 13.511], [8.19, 4.171, 10.275], [2.413, 8.277, 20.227], [6.585, 2.733, 12.614], [4.001, 9.242, 12.975], [2.945, 3.924, 12.895], [1.712, 0.873, 5.201], [3.667, 8.027, 11.905], [4.192, 7.382, 16.92], [3.782, 3.123, 21.921], [5.979, 7.809, 18.676], [8.469, 10.345, 15.607], [8.982, 8.37, 23.875], [4.624, 5.261, 16.439], [10.279, 3.119, 23.504], [2.368, 8.371, 22.403], [5.031, 3.119, 23.505], [6.502, 10.119, 22.113], [4.98, 0.304, 17.32], [1.103, 5.783, 13.448], [9.031, 6.618, 21.918], [8.542, 1.455, 16.828], [8.982, 1.372, 23.875], [10.279, 6.618, 23.503], [10.28, 10.118, 23.504], [7.616, 1.369, 22.4], [1.442, 6.588, 19.64], [10.253, 7.974, 19.73], [3.395, 3.187, 19.633], [6.563, 1.457, 17.256], [9.031, 10.118, 21.918], [3.733, 8.372, 23.879], [6.699, 4.036, 18.519], [0.822, 0.095, 19.318], [3.732, 4.876, 23.88], [2.366, 4.872, 22.404], [8.759, 6.647, 19.787], [3.373, 1.327, 17.947], [0.923, 4.869, 23.926], [3.732, 1.372, 23.878], [8.982, 4.871, 23.876], [1.254, 6.621, 22.115], [2.289, 2.223, 14.894], [9.032, 3.119, 21.917], [6.176, 8.368, 23.924], [4.771, 9.519, 18.923], [6.504, 3.119, 22.115], [7.571, 8.1, 14.75], [5.03, 10.118, 23.505], [0.83, 6.187, 15.435], [10.325, 5.344, 19.648], [6.175, 1.369, 23.926], [2.524, 4.978, 20.263], [1.253, 3.119, 22.116], [1.254, 10.121, 22.115], [7.617, 4.869, 22.4], [8.797, 1.412, 20.146], [2.366, 1.37, 22.404], [9.595, 10.075, 19.815], [8.604, 3.188, 18.133], [7.616, 8.37, 22.4], [2.743, 10.169, 19.462], [7.814, 4.789, 20.155], [1.002, 2.978, 19.104], [3.782, 10.12, 21.92], [5.03, 6.618, 23.504], [6.502, 6.619, 22.113], [3.782, 6.622, 21.92], [5.562, 5.854, 18.494], [0.11, 0.233, 13.976], [0.924, 8.37, 23.928], [7.353, 8.192, 20.206], [2.786, 1.435, 20.401], [9.7, 3.238, 19.827], [2.336, 9.353, 17.537], [6.426, 4.356, 16.555], [0.924, 1.368, 23.928], [7.899, 7.049, 17.995], [6.175, 4.868, 23.926], [8.784, 10.035, 18.014], [6.331, 8.876, 16.955], [8.584, 9.798, 13.638], [5.34, 3.042, 19.445], [10.441, 2.533, 14.338], [5.532, 6.341, 14.882], [3.428, 4.118, 17.68], [9.958, 7.527, 15.797], [1.594, 3.88, 10.715], [4.723, 3.533, 14.819], [1.726, 6.715, 17.586], [5.579, 8.336, 15.08], [6.973, 4.077, 14.279], [8.436, 0.928, 11.965], [8.42, 2.597, 15.117], [0.257, 2.467, 12.079], [2.914, 5.466, 15.131], [0.184, 1.428, 16.415], [0.361, 4.321, 15.838], [8.456, 8.518, 16.592], [1.708, 10.4, 15.427], [1.629, 2.982, 17.066], [4.225, 10.029, 15.652]]}, "structure_after_r2SCAN": {"cell_angstrom": [10.5, 10.5, 29.0], "elements": "O Si O Si O O O O O O Si O Si O O O O Si O Si O O O Si O O Si O O O O Si Si Si O O Si O Si O O O O O O O Si Si Si O Si O Si Si O Si O O O O Si O Si Si O O O O O O Si O O Hf O O Hf Hf Hf Hf O Hf O O Hf O Hf Hf Hf Hf O Hf O O O Hf O O Hf Hf O O O O O O O O O O O Hf Hf O O O O O Hf O Hf Hf O Hf Hf O O O Hf O O O O O O O Hf O O O O O O O Gd O Gd O O O Gd O O Zr Gd O O O O O O Zr Gd Gd O", "tags": "011100111010010010100100011001100000111000110001110100000111101111111011211212222112122221111221122112222122121211212221211211122221121111121211111111111111111111111", "positions_angstrom": [[3.092, 1.121, 7.438], [6.265, 7.249, 10.154], [5.49, 6.043, 9.376], [5.06, 0.088, 12.986], [2.183, 6.984, 5.647], [3.866, 6.94, 7.688], [1.818, 2.21, 9.457], [10.486, 8.182, 9.872], [2.22, 8.117, 15.38], [9.058, 6.115, 8.356], [1.132, 9.255, 10.352], [5.565, 9.463, 7.28], [1.804, 0.98, 8.404], [10.255, 5.69, 10.501], [3.583, 2.873, 5.624], [0.832, 9.074, 6.286], [9.612, 1.936, 9.85], [8.568, 6.41, 6.846], [0.239, 10.352, 11.185], [7.041, 9.083, 7.842], [3.903, 4.361, 7.921], [3.556, 6.651, 12.711], [1.005, 6.893, 7.959], [4.42, 4.039, 6.407], [9.868, 6.897, 5.957], [5.076, 7.902, 11.065], [6.906, 1.603, 11.573], [9.535, 0.22, 5.278], [8.294, 2.97, 7.907], [2.838, 5.538, 9.935], [1.882, 10.036, 9.17], [8.001, 0.454, 5.81], [0.483, 0.132, 6.012], [3.167, 1.306, 5.833], [6.786, 10.088, 5.072], [8.024, 4.979, 6.223], [2.813, 8.028, 16.892], [8.664, 5.025, 12.77], [8.646, 5.392, 11.225], [7.524, 7.674, 7.088], [7.779, 2.079, 5.632], [0.487, 0.898, 7.459], [6.891, 8.567, 9.369], [7.583, 6.632, 10.927], [7.997, 10.326, 7.34], [5.934, 3.531, 6.614], [3.774, 6.914, 6.043], [8.28, 2.786, 9.476], [3.69, 2.789, 14.032], [2.3, 8.478, 11.193], [7.532, 3.424, 6.556], [4.155, 1.406, 13.307], [3.947, 5.738, 8.794], [5.308, 9.598, 5.683], [4.627, 8.132, 5.332], [0.841, 7.464, 6.435], [4.285, 0.281, 5.266], [7.003, 1.952, 9.992], [5.777, 0.431, 11.565], [6.327, 10.044, 13.835], [9.992, 1.296, 11.292], [4.343, 5.45, 5.579], [10.369, 6.717, 9.163], [2.773, 5.526, 13.555], [8.224, 4.174, 10.263], [2.609, 8.453, 20.227], [6.64, 2.758, 12.615], [4.044, 9.278, 12.953], [3.023, 3.965, 12.93], [1.712, 0.873, 5.201], [3.704, 8.052, 11.909], [4.353, 7.488, 16.909], [4.047, 3.313, 21.903], [6.163, 7.971, 18.725], [8.559, 10.469, 15.586], [9.248, 8.559, 23.858], [4.748, 5.377, 16.461], [10.545, 3.308, 23.486], [2.633, 8.561, 22.385], [5.297, 3.309, 23.488], [6.768, 10.309, 22.096], [5.134, 0.369, 17.285], [1.182, 5.836, 13.525], [9.297, 6.808, 21.9], [8.664, 1.568, 16.825], [9.248, 1.561, 23.858], [10.544, 6.808, 23.486], [10.546, 10.308, 23.487], [7.882, 1.559, 22.382], [1.638, 6.76, 19.675], [10.447, 8.167, 19.718], [3.611, 3.375, 19.657], [6.691, 1.517, 17.187], [9.297, 10.307, 21.901], [3.999, 8.562, 23.861], [6.879, 4.254, 18.533], [1.009, 0.272, 19.302], [3.998, 5.065, 23.862], [2.632, 5.062, 22.386], [8.978, 6.837, 19.785], [3.542, 1.4, 17.914], [1.189, 5.059, 23.908], [3.998, 1.562, 23.86], [9.248, 5.06, 23.859], [1.52, 6.811, 22.097], [2.402, 2.285, 14.904], [9.298, 3.309, 21.9], [6.441, 8.558, 23.906], [4.933, 9.636, 18.925], [6.77, 3.308, 22.097], [7.713, 8.142, 14.822], [5.296, 10.308, 23.487], [0.964, 6.299, 15.512], [10.522, 5.53, 19.635], [6.44, 1.558, 23.909], [2.74, 5.163, 20.259], [1.519, 3.309, 22.099], [1.519, 10.311, 22.098], [7.883, 5.059, 22.382], [8.966, 1.584, 20.162], [2.632, 1.56, 22.386], [9.791, 10.258, 19.806], [8.722, 3.309, 18.132], [7.882, 8.559, 22.383], [2.927, 10.344, 19.448], [8.038, 4.973, 20.151], [1.132, 3.138, 19.145], [4.047, 10.31, 21.902], [5.296, 6.808, 23.486], [6.768, 6.808, 22.096], [4.048, 6.812, 21.902], [5.73, 6.033, 18.519], [0.228, 0.304, 13.947], [1.19, 8.559, 23.91], [7.58, 8.382, 20.203], [3.015, 1.614, 20.378], [9.834, 3.425, 19.813], [2.509, 9.456, 17.55], [6.53, 4.474, 16.584], [1.19, 1.558, 23.91], [8.071, 7.189, 18.018], [6.44, 5.058, 23.908], [8.961, 10.217, 18.014], [6.484, 8.997, 16.986], [8.742, 9.797, 13.629], [5.546, 3.225, 19.432], [10.551, 2.665, 14.339], [5.624, 6.405, 14.868], [3.599, 4.245, 17.713], [10.128, 7.679, 15.834], [1.625, 3.878, 10.731], [4.826, 3.582, 14.832], [1.9, 6.826, 17.613], [5.72, 8.392, 15.115], [7.053, 4.151, 14.285], [8.474, 0.952, 11.961], [8.532, 2.721, 15.136], [0.296, 2.476, 12.057], [3.029, 5.521, 15.168], [0.278, 1.527, 16.389], [0.484, 4.448, 15.907], [8.611, 8.67, 16.626], [1.828, 10.486, 15.407], [1.776, 3.062, 17.104], [4.382, 10.093, 15.622]]}, "run_times": ["melt and quench of 2 cells with the learned potential PET-MAD, 64 runs (165 atoms): 2,067 to 12,737 s each on 4 vCPUs (AMD EPYC, Intel Xeon).", "r²SCAN relaxation in VASP, 128 runs (165 atoms): 1,001 to 4,158 s each on 16 vCPUs (AMD EPYC, Intel Xeon).", "HSE06 single point in VASP, 4 runs (165 atoms): 1,374 to 1,859 s each on 16 vCPUs (AMD EPYC, Intel Xeon)."]}